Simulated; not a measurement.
{"formula": "ZnS", "space_group": "F-43m", "property": "sound speeds, the Debye temperature, and rough estimates of the thermal conductivity", "method": {"name": "Christoffel's equation for sound, starting from the crystal as relaxed in LAK", "program": "VASP 6.6.1", "run_in": "LAK", "by_quantity": ["Debye temperature, longitudinal speed of sound, transverse speed of sound: LAK, from the elastic constants"], "in_general": "The elastic constants, from strained cells in the ground state's own method, give the speeds and the Debye temperature. Cahill's model gives the conductivity of a glass, and Slack's formula a rough one for the crystal, with no scattering calculated and the anharmonicity guessed from Poisson's ratio. In our test on 51 measured crystals, with r²SCAN's elastic constants, Slack's was typically off by a factor of 2.6, either way. The ground state's own program gives the stresses. Our own scripts fit the elastic constants to them, and apply the published formulas."}, "values": {"longitudinal_sound_speed_of_a_polycrystal_in_km/s": 5.54, "shear_sound_speed_of_a_polycrystal_in_km/s": 2.95, "Debye_mean_of_the_sound_speeds_in_km/s": 3.26, "highest_sound_speed_in_any_direction_in_km/s": 5.9, "lowest_sound_speed_in_any_direction_in_km/s": 2.34, "acoustic_impedance_of_a_polycrystal_in_MRayl": 22.1, "Debye_temperature_from_the_elastic_constants_in_K": 356, "least_lattice_thermal_conductivity_at_300_K_by_Cahill's_model_in_W/(m_K)": 0.77, "lattice_thermal_conductivity_at_300_K_by_Slack's_formula_in_W/(m_K)": 12.2}, "structure": {"cell": {"a": 5.455}, "sites": [["Zn", "4a", 0, 0, 0], ["S", "4c", 0.25, 0.25, 0.25]], "relaxed_in": "LAK", "starting_structure": "a measured one from the Crystallography Open Database"}, "notes_on_the_results": {"notes": ["Sound, from the elastic constants by VASP's LAK: in a polycrystal 5.54 km/s lengthwise and 2.95 in shear, from a bulk modulus of 76.0 GPa, a shear modulus of 34.6 GPa and a density of 3.99 g/cm³. Its acoustic impedance is 22.1 MRayl.", "The three waves' speeds in km/s are 5.13, 3.44 and 3.44 along a. Over all directions they range from 2.34 to 5.90.", "Debye temperature: 356 K, from a mean speed of 3.26 km/s, which is over the single crystal's directions and weights the slowest waves most.", "Cahill's model gives 0.77 W/(m K) at 300 K for the conductivity that its lattice would have as a glass, which is roughly the least that it could have.", "Slack's formula gives 12 W/(m K) at 300 K, for 2 atoms in the primitive cell and a Grüneisen parameter of 1.79, which is only guessed from Poisson's ratio, 0.30. No scattering of phonons was calculated."]}, "run_times": {"this_calculation": ["The learned potential PET-OMat, finite-difference Hessian to precondition DFT's relaxation, 2 runs (2 atoms): 7 s each on 4 vCPUs (Intel Xeon).", "VASP, LAK relaxation in a fixed cell for the elastic constants, 2 runs (2 atoms, 432 k-points): 49 s (2 steps) and 60 s (3 steps) on 4 vCPUs (AMD EPYC).", "Together these used 8.2 vCPU-minutes."]}}